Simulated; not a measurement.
{"formula": "La3YAl8", "space_group": "P3m1", "property": "orbital make-up of the electronic states", "method": {"name": "r²SCAN, with Löwdin's projections of the states", "program": "our DFT code", "known_error": "In our tests on 61 crystals, our DFT code and VASP agreed within 0.05 eV on a centre and 1 point on a share nine times in ten, but another choice of orbitals often changes a share by 10 to 60% of itself, and typically moves a centre by 0.1 eV, or by 0.3 for an early metal's d and 0.7 for a metal's p."}, "notes": ["Our DFT code projects the states on free atoms' orbitals, made orthogonal by Löwdin's method, and our own script averages over energy, so counts and shares are approximate.", "A shell's centre is the mean energy of the middle 80% of its filled states, over all its element's atoms, and its marks are the means around their 10% and 90% points. Its count includes its share of the bonds, so a formally empty shell has one too.", "Energies are from the Fermi level, and states are counted down to −12 eV, or −17 for La 5d, Y 4d and Al 3p. A shell may have gaps between its marks, so its centre is a mean and needn't be a level. Weight in a distant band can pull a mark far out, and the centre too.", "Densities of states are of both spins, and are converged to about 5%, except beside narrow peaks and in dips. Those at the Fermi level are averaged over about 0.1 eV, so beside a steep edge they take in its tail.", "The rest of the states lies in shells that aren't named, such as most elements' outer s, or in no orbital, as between the atoms. Most metals' empty p shells aren't projected on, so their neighbours' counts and shares take in part of that weight.", "The d shells of La and Y are wide enough to take in part of the neighbours' states, so their weight in the filled states and at the Fermi level can be too high.", "The f shell of La is empty in the free atom, so its count is mixed in from other states, and its weight in the filled states and at the Fermi level depends much on the projection."], "values": {"filled_shells": {"La 5d": {"electrons_per_atom": 2.4, "centre_eV": -1.97, "lower_mark_eV": -5.5, "upper_mark_eV": -0.3}, "La 4f": {"electrons_per_atom": 0.2, "centre_eV": -1.26, "lower_mark_eV": -3.7, "upper_mark_eV": -0.1}, "Y 4d": {"electrons_per_atom": 2.1, "centre_eV": -1.78, "lower_mark_eV": -5.6, "upper_mark_eV": -0.2}, "Al 3p": {"electrons_per_atom": 2.1, "centre_eV": -2.79, "lower_mark_eV": -6.8, "upper_mark_eV": -0.6}}, "states_at_the_fermi_level_per_eV_per_atom": 0.65, "mean_states_per_eV_per_atom_in_ranges_from_the_fermi_level": {"−1.5 to 0 eV": 0.61, "−0.3 to 0 eV": 0.68, "0 to 0.3 eV": 0.48, "0 to 1.5 eV": 0.57}, "shares_at_the_fermi_level_percent": {"Al 3p": 37, "La 5d": 35, "Y 4d": 13, "La 4f": 4, "the rest": 11}, "states_at_the_fermi_level_per_eV_per_atom_of_its_element": {"La 5d": 0.91, "La 4f": 0.11, "Y 4d": 1.05, "Al 3p": 0.35}}, "structure": {"cell": {"a": 5.692, "c": 9.388}, "sites": [["La", "1a", 0, 0, 0], ["La", "1a", 0, 0, 0.3583], ["La", "1b", "1/3", "2/3", 0.4937], ["Y", "1b", "1/3", "2/3", 0.8612], ["Al", "1c", "2/3", "1/3", 0.4328], ["Al", "1c", "2/3", "1/3", 0.9282], ["Al", "3d", 0.4962, 0.5038, 0.1748], ["Al", "3d", 0.8368, 0.1632, 0.6844]], "relaxed_in": "r²SCAN", "starting_structure": "a calculated one from the Alexandria database"}, "ground_state": {"method": "r²SCAN", "program": "our DFT code", "energy_above_hull_meV_per_atom": 31, "magnetic_order": "none"}, "notes_on_the_results": {"notes": ["Within 1.5 eV of the Fermi level the density of states, per eV and atom and averaged over about 0.1 eV, is highest (0.95) at +1.25 eV. Within 1.5 eV of the Fermi level it is lowest (0.30) at +0.50 eV."]}, "run_times": {"this_property": ["Our DFT code, r²SCAN single point with density of states (12 atoms, 196 k-points, 1,183-point k-mesh for the density of states): 29 s on 16 vCPUs (AMD EPYC)."]}}